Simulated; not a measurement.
{"material": "amorphous As₃₉Te₆₁", "nominal_atomic_percent": {"As": 39.0, "Te": 61.0}, "how_its_cells_were_made": "A learned potential (a NEP) cooled 6 melts of about 100 atoms (starting temperature 1200 K) at 0.7 K/ps, under 0.3 GPa, and another, PET-MAD, annealed them. VASP, in r²SCAN+rVV10 without spin, then relaxed each glass's atoms and volume at 0 K. The melts were cooled under a load, which was chosen to bring six trial glasses near their measured densities. So fast a quench leaves more disorder than a real glass has, and the composition may really crystallise or unmix.", "cell": "Number 5 of 6. One cell's values scatter about the glass's.", "atoms_in_the_cell": {"As": 38, "Te": 60}, "structure": {"method": "A learned potential's quench, last relaxed in r²SCAN+rVV10 by our DFT code.", "cubic_cell_side_angstrom": 14.688, "positions_angstrom": {"As": [[11.42, 13.32, 14.15], [5.82, 5.72, 2.56], [11.65, 6.25, 1.69], [0.14, 12.47, 14.66], [11.93, 8.58, 2.45], [8.84, 5.05, 12.47], [8.42, 1.04, 7.67], [2.01, 7.67, 2.96], [2.54, 1.54, 4.39], [8.45, 1.44, 13.96], [7.74, 6.84, 11.01], [0.55, 6.65, 1.19], [12.64, 11.88, 10.16], [13.7, 5.4, 2.74], [4.63, 5.99, 12.37], [10.35, 2.16, 8.7], [9.42, 11.89, 1.73], [7.26, 11.23, 0.7], [7.77, 12.64, 5.31], [9.67, 14.19, 4.88], [3.61, 9.63, 11.24], [1.28, 0.49, 8.06], [14.57, 3.6, 9.85], [8.42, 3.8, 1.66], [6.25, 7.56, 6.47], [3.08, 1.64, 6.86], [3.39, 13.13, 9.12], [0.3, 11.01, 3.8], [8.34, 4.7, 6.44], [5.92, 12.58, 12.31], [9.51, 6.2, 8.1], [13.56, 14.54, 14.02], [10.23, 3.05, 0.05], [12.68, 8.14, 11.59], [6.23, 13.51, 3.56], [1.25, 2.21, 13.05], [5.71, 5.55, 10.2], [8.93, 10.89, 3.97]], "Te": [[9.02, 14.5, 2.27], [3.87, 12.87, 4.63], [6.92, 3.16, 8.1], [3.03, 0.18, 13.36], [4.97, 3.45, 13.43], [2.17, 4.18, 4.24], [4.86, 2.12, 1.82], [14.66, 1.0, 4.34], [1.73, 8.53, 13.26], [11.47, 1.51, 1.77], [9.92, 5.13, 3.37], [5.81, 9.83, 3.34], [4.12, 7.13, 1.22], [2.55, 3.71, 0.13], [10.43, 3.13, 6.21], [4.73, 14.26, 6.94], [2.18, 10.16, 2.15], [7.73, 5.78, 0.09], [1.16, 10.14, 10.25], [1.9, 14.1, 1.09], [9.86, 14.52, 12.38], [8.31, 8.55, 7.75], [4.02, 11.15, 13.38], [6.06, 13.52, 0.23], [4.49, 7.47, 8.75], [11.96, 9.41, 9.4], [1.75, 11.16, 7.69], [13.5, 5.63, 6.5], [14.15, 8.65, 4.54], [1.58, 12.88, 11.64], [2.02, 6.11, 11.93], [10.54, 7.51, 13.03], [11.15, 12.03, 4.97], [7.67, 2.77, 11.74], [13.4, 4.47, 13.18], [7.47, 14.21, 9.65], [8.0, 10.91, 12.82], [0.29, 6.15, 8.97], [10.49, 12.72, 8.9], [2.33, 2.97, 10.72], [11.96, 0.22, 7.91], [0.37, 13.48, 6.25], [6.27, 1.39, 4.15], [13.95, 0.08, 11.41], [7.5, 7.65, 3.61], [14.42, 2.55, 7.4], [11.31, 7.26, 6.45], [5.0, 9.85, 6.05], [11.84, 11.24, 12.63], [13.69, 8.62, 0.51], [4.72, 4.98, 4.94], [2.72, 5.82, 7.29], [6.29, 8.38, 12.7], [5.2, 11.23, 9.61], [11.88, 2.22, 12.22], [4.97, 0.71, 10.08], [10.15, 9.33, 0.39], [13.94, 3.2, 1.24], [13.28, 12.29, 2.14], [12.14, 5.74, 10.68]]}}, "density": {"method": "The volume that VASP's r²SCAN+rVV10 gave after the learned potential's quench.", "known_error": "It was about 4% under the measured density in 32 chalcogenide glasses and films.", "g_per_cm3": 5.5}, "thermal_conductivity": {"method": "Calculated by the harmonic theory of Allen and Feldman, in r²SCAN+rVV10 without spin, by our plane-wave PAW DFT code. That relaxed the cell's atoms again at its volume, to 0.003 eV/Å, and found its force constants by perturbation theory, at 300 eV and Γ. They were interpolated to 4×4×4 wavevectors, with the long-ranged forces of the Born charges. A mode's diffusivity sums its couplings to the others by the heat flux, and we gave that sum's delta function a Gaussian's standard deviation of 0.3 meV, which is four spacings of the lower half of the modes. The modes have Bose–Einstein statistics, and the structure is frozen at every temperature. Anharmonicity, the long free paths of sound waves, any electrons' heat and a film's interfaces are left out.", "known_error": "It usually reads low, and it failed its check on changes. For about 35 chalcogenide glasses and films at room temperature, it gave a median of about 0.75 of the measured value, and 0.6 to 1.15 for eight in ten. Most bulk selenides read about 0.7, as did Ge₂Sb₂Te₅, the best-measured film, while one laboratory's films and two Te-rich glasses mostly read high. It followed the changes among bulk Ge–Ga–Se glasses, but among like tellurides it did worse than assuming none. Other temperatures are unchecked, and many such glasses soften or crystallise below 600 K.", "at_300_k_w_per_m_k": 0.147, "along_x_y_and_z_at_300_k_w_per_m_k": [0.153, 0.163, 0.126], "by_temperature_w_per_m_k": {"100 K": 0.138, "150 K": 0.144, "200 K": 0.146, "250 K": 0.147, "300 K": 0.147, "400 K": 0.148, "500 K": 0.148, "600 K": 0.148}}, "dielectric_response": {"method": "Perturbation theory in r²SCAN+rVV10 by our DFT code, on one shifted k-point, with the ions' part from the harmonic modes at Γ. One soft mode can dominate that part in a cell.", "known_error": "These weren't checked against measurements, and defect levels in a quenched cell's gap can inflate them. In 99 chalcogenide cells the electronic constant was a median 6% above that of a method in VASP, and the static one 9%. In this cell, the program warned that the k-points may be too few for this response.", "electronic_dielectric_constant": 20.7, "static_dielectric_constant": 48.3, "mean_born_charges_e": {"As": 0.98, "Te": -0.62}}, "run_times": ["r²SCAN+rVV10 relaxation, perturbation theory with a field and Allen–Feldman sums in our DFT code (98 atoms): 1,343 s on 16 vCPUs (AMD EPYC)."]}